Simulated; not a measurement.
{"formula": "C4H12Co2N2O8P2", "space_group": "P-1", "property": "refractive index and optical absorption", "method": {"name": "r²SCAN+U+rVV10 by independent particles, moved to HSE06's gap, without excitons, local fields, phonons or spin–orbit coupling", "program": "dft", "known_error": "We have no test on magnets, and in our tests on 54 other crystals with direct gaps over 1.2 eV, it missed the refractive index measured below the gap by 3% on average."}, "notes": ["In a magnet one shift for all transitions is crude, and those within an ion's own shell, which colour many such crystals, are missing. Local fields would lower the index and the absorption most for light polarised perpendicular to its layers. In our tests on four layered semiconductors, that index less the one within the layers was 0.2 to 0.6 too high, so a large birefringence may be half the real one, and a small one many times too small or of the wrong sign.", "The onsets share the error of HSE06's gap. In our tests on 44 magnetic insulators of 3d metals, HSE06 missed the measured gap, mostly an edge of absorption, by 0.7 eV on average, and was usually too wide.", "Coordinates of k are in the reciprocal axes of the conventional cell.", "The remaining notes are on the crystal's structure and ground state.", "In our tests on oxides, the gap in r²SCAN with a U missed measured ones by 0.5 eV on average, and was about as often too wide as too narrow.", "r²SCAN+U+rVV10 can choose the wrong magnetic order, or give one to a crystal that really has none."], "values": {"refractive_index_at_long_wavelengths": 1.64, "electronic_permittivity": 2.7, "refractive_index_at_589_nm": 1.66, "refractive_index_at_589_nm_by_polarisation": {"at 30° from b": 1.64, "at 46° from c": 1.66, "at 18° from a": 1.67}, "birefringence_at_long_wavelengths": 0.022, "birefringence_at_589_nm": 0.023, "abbe_number": 61, "onset_of_direct_absorption_at_1_per_μm_eV": 5.25, "onset_above_band_gap_eV": 0.11, "onset_of_direct_absorption_at_10_per_μm_eV": 6.45, "direct_absorption_at_589_nm_per_μm": 0, "efficiency_of_an_ideal_solar_cell_0.5_μm_thick_by_direct_absorption_percent": 0.0}, "structure": {"cell": {"a": 5.07, "b": 10.638, "c": 10.676, "alpha": 67.27, "beta": 87.27, "gamma": 80.56}, "sites": [["N", "2i", 0.1521, 0.3774, 0.0907], ["N", "2i", 0.1455, 0.4102, 0.6215], ["H", "2i", -0.0084, 0.3352, 0.1523], ["H", "2i", -0.0099, 0.3752, 0.685], ["H", "2i", 0.087, 0.2899, 0.9507], ["H", "2i", 0.1407, 0.2539, 0.546], ["H", "2i", 0.1412, 0.5918, 0.6597], ["H", "2i", 0.2184, 0.4957, 0.2013], ["H", "2i", 0.2632, 0.432, 0.8866], ["H", "2i", 0.2923, 0.593, 0.5075], ["H", "2i", 0.3094, 0.391, 0.444], ["H", "2i", 0.3282, 0.3129, 0.1298], ["H", "2i", 0.3263, 0.5573, 0.0328], ["H", "2i", 0.3324, 0.3665, 0.6756], ["Co", "2i", 0.2104, 0.9885, 0.3599], ["Co", "2i", 0.2929, 0.9992, 0.8593], ["C", "2i", 0.0969, 0.3917, 0.9499], ["C", "2i", 0.1234, 0.5631, 0.5734], ["C", "2i", 0.1336, 0.3654, 0.5061], ["C", "2i", 0.1657, 0.5129, 0.0979], ["P", "2i", 0.2878, 0.816, 0.1673], ["P", "2i", 0.3307, 0.8291, 0.6763], ["O", "2i", 0.0187, 0.1549, 0.8419], ["O", "2i", 0.1595, 0.946, 0.7165], ["O", "2i", 0.2216, 0.8451, 0.5386], ["O", "2i", 0.3031, 0.6886, 0.7851], ["O", "2i", 0.374, 0.6666, 0.2638], ["O", "2i", 0.3887, 0.9157, 0.2254], ["O", "2i", 0.4114, 0.8452, 0.0265], ["O", "2i", 0.3754, 0.15, 0.3296]], "relaxed_in": "r²SCAN+U+rVV10 (U = 2.3 eV on Co)", "starting_structure": "a measured one from the Crystallography Open Database"}, "ground_state": {"method": "r²SCAN+U+rVV10", "program": "dft", "energy_above_hull_meV_per_atom": 81, "magnetic_order": "antiferromagnetic"}, "notes_on_the_results": {"notes": ["Every transition is moved up by 1.21 eV, which makes the least direct gap 5.24 eV, as in HSE06. The band gap in HSE06 is 5.14 eV, and without phonons nothing is absorbed between the two.", "The transition across r²SCAN+U+rVV10's least direct gap, at the zone-boundary point k = (0.5, 0, 0), is weak: its Kane energy 2|p|²/m is 0.02 eV, as a mean over polarisations. That is summed over the 2 transitions within about 0.03 eV of the lowest. No transition at that point up to 3.0 eV higher has a mean Kane energy of 1 eV.", "Some polarisation reaches 1 per μm at 5.24 eV, and at 5.44 eV all of them do, a spread of 0.20 eV. The first polarisation lies at 18° from a and the last at 20° from c, 74° apart.", "Up to 12 eV, the mean ε₂, smoothed by 0.1 eV, has a peak of 0.61 at 6.5 eV."]}, "run_times": {"this_property": ["HSE06 single point with band energies (60 atoms, 12 k-points, bands at 4 k-points, spin-polarised): 2.4 min on 16 vCPUs (AMD EPYC).", "r²SCAN+U+rVV10 single point with independent-particle optics (60 atoms, 84 k-points, 42-point k-mesh for the optics, 285 bands, k·p interpolation between the k-points, spin-polarised): 5.0 min on 16 vCPUs (AMD EPYC).", "r²SCAN+U+rVV10 single point with independent-particle optics (60 atoms, 84 k-points, 1 k-point for the optics, 107 empty bands, spin-polarised): 7.1 min on 16 vCPUs (AMD EPYC).", "Together these used 3.9 vCPU-hours."]}}